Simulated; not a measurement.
{"formula": "SnF2", "space_group": "C2/c", "property": "large polarons", "method": {"name": "r²SCAN, by Fröhlich's model and Feynman's solution of it, from the band masses, the Born charges and the vibrations at Γ", "program": "dft", "known_error": "In our tests on six simple semiconductors and halides, the electrons' coupling lay within 20% of the value that follows from measurements in five (listed by Devreese, arXiv:cond-mat/0004497) and was half of it in CuCl (whose measured phonon we took from memory), and holes, edges of d or f bands and compounds of Pb, Bi or Po weren't tested."}, "notes": ["Spin–orbit coupling is left out. Where an edge is made of the levels of Sn, other than s levels, it can change that carrier's mass severalfold, and the other values change with the mass.", "Masses are in electron masses, at the polar phonons' energy from each band edge, and α is the Fröhlich coupling. The model leaves out short-range forces, which can trap a carrier whatever its α.", "Here k is in the reciprocal vectors of the cell that is given.", "The remaining notes are on the crystal's structure and ground state.", "The gap of a halide in r²SCAN is typically 25 to 35% too narrow, by our tests."], "caution": "Some of these results are doubtful; see the notes after them.", "structure": {"cell": {"a": 13.313, "b": 4.889, "c": 13.771, "beta": 109.55}, "sites": [["Sn", "8f", 0.1178, 0.0292, 0.1859], ["Sn", "8f", 0.1273, 0.489, 0.9415], ["F", "8f", 0.0278, 0.3172, 0.5814], ["F", "8f", 0.1144, 0.2147, 0.8196], ["F", "8f", 0.1784, 0.1588, 0.0424], ["F", "8f", 0.2376, 0.2447, 0.6932]], "relaxed_in": "r²SCAN", "starting_structure": "a measured one from the Crystallography Open Database"}, "values": {"electron_frohlich_coupling": null, "electron_polaron_binding_meV": null, "electron_polaron_mass_m_e": null, "hole_frohlich_coupling": 5.6, "hole_polaron_binding_meV": null, "hole_polaron_mass_m_e": null, "mean_longitudinal_polar_phonon_meV": 38}, "ground_state": {"method": "r²SCAN", "program": "dft", "energy_above_hull_meV_per_atom": 0, "magnetic_order": "none"}, "notes_on_the_results": {"notes": ["ε∞ is 3.46 and ε₀ is 23.0, and 1/ε∞ − 1/ε₀, as a mean over directions, is 0.241. The longitudinal polar modes that screen most lie between 17 and 62 meV. One mean stands for them only roughly.", "Electrons, at the zone-boundary point k = (1, 0, 0): the conductivity mass is 0.84, and α uses ⟨√m⟩² = 0.87. Summed over the polar modes, α is 4.44, and with a mean phonon of 38 meV the length √(ħ/2mω) is 10.8 Å. The polaron is bound by 179 meV, and its mass is 2.7. None of these numbers for the electrons counts as a value, since in r²SCAN another valley at Γ, or a flat stretch of the band, lies within 0.05 eV of their edge, and the model leaves that out.", "Holes, at the zone-boundary point k = (1, 0, 0): the conductivity mass is 1.2, and α uses ⟨√m⟩² = 1.3. Summed over the polar modes, α is 5.60, and with a mean phonon of 37 meV the length √(ħ/2mω) is 8.8 Å. The polaron is bound by 231 meV, and its mass is 11. With the band's anisotropy, the coupling is taken to add to the polaron's mass as α = 6.50 would in a round band. By direction and band, the masses run from about 0.68 to 4.2 or more, so one mass stands for them only roughly. The polaron's binding and mass count as no value, since so strongly coupled a carrier may well trap itself and hop, which a large polaron's model doesn't describe."]}, "run_times": {"this_property": ["r²SCAN DFPT Γ-point phonons, permittivity and Born charges with their ground state (24 atoms, 25 k-points, further k-points of its own for the field's response): 2.5 min on 16 vCPUs (Intel Xeon).", "r²SCAN single point with band energies (24 atoms, 25 k-points, bands at 105 k-points): 40 s on 16 vCPUs (Intel Xeon).", "r²SCAN single point with band energies, 3 runs (24 atoms, 25 k-points, bands at 5 k-points): 25 to 36 s each on 4 vCPUs (Intel Xeon), summing to 97 s.", "Together these used 58 vCPU-minutes."]}}